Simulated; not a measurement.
{"formula": "ScMgCu4In2", "space_group": "P4/mmm", "property": "orbital make-up of the electronic states", "method": {"name": "r²SCAN, with Löwdin's projections of the states", "program": "our DFT code", "known_error": "In our tests on 61 crystals, our DFT code and VASP agreed within 0.05 eV on a centre and 1 point on a share nine times in ten, but another choice of orbitals often changes a share by 10 to 60% of itself, and typically moves a centre by 0.1 eV, or by 0.3 for an early metal's d and 0.7 for a metal's p."}, "notes": ["Our DFT code projects the states on free atoms' orbitals, made orthogonal by Löwdin's method, and our own script averages over energy, so counts and shares are approximate.", "A shell's centre is the mean energy of the middle 80% of its filled states, over all its element's atoms, and its marks are the means around their 10% and 90% points. Its count includes its share of the bonds, so a formally empty shell has one too.", "Energies are from the Fermi level, and states are counted down to −12 eV, or −17 for Sc 3d, In 5s and In 5p. A shell may have gaps between its marks, so its centre is a mean and needn't be a level. Weight in a distant band can pull a mark far out, and the centre too.", "Densities of states are of both spins, and are converged to about 5%, except beside narrow peaks and in dips. Those at the Fermi level are averaged over about 0.1 eV, so beside a steep edge they take in its tail.", "The rest of the states lies in shells that aren't named, such as most elements' outer s, or in no orbital, as between the atoms. Most metals' empty p shells aren't projected on, so their neighbours' counts and shares take in part of that weight.", "The d shell of Sc is wide enough to take in part of the neighbours' states, so its weight in the filled states and at the Fermi level can be too high.", "These states are calculated without spin–orbit coupling, which would split In 5p."], "values": {"filled_shells": {"Sc 3d": {"electrons_per_atom": 2.0, "centre_eV": -2.16, "lower_mark_eV": -5.4, "upper_mark_eV": -0.3}, "Cu 3d": {"electrons_per_atom": 9.8, "centre_eV": -3.4, "lower_mark_eV": -4.1, "upper_mark_eV": -2.7}, "In 5s": {"electrons_per_atom": 1.3, "centre_eV": -6.46, "lower_mark_eV": -8.6, "upper_mark_eV": -2.0}, "In 5p": {"electrons_per_atom": 3.1, "centre_eV": -3.14, "lower_mark_eV": -6.1, "upper_mark_eV": -0.7}}, "states_at_the_fermi_level_per_eV_per_atom": 0.28, "mean_states_per_eV_per_atom_in_ranges_from_the_fermi_level": {"−1.5 to 0 eV": 0.37, "−0.3 to 0 eV": 0.32, "0 to 0.3 eV": 0.25, "0 to 1.5 eV": 0.31}, "shares_at_the_fermi_level_percent": {"Sc 3d": 33, "In 5p": 30, "Cu 3d": 12, "In 5s": 3, "the rest": 22}, "states_at_the_fermi_level_per_eV_per_atom_of_its_element": {"Sc 3d": 0.74, "Cu 3d": 0.067, "In 5s": 0.029, "In 5p": 0.34}}, "structure": {"cell": {"a": 4.488, "c": 6.327}, "sites": [["Sc", "1a", 0, 0, 0], ["Mg", "1d", 0.5, 0.5, 0.5], ["Cu", "4i", 0, 0.5, 0.2504], ["In", "1b", 0, 0, 0.5], ["In", "1c", 0.5, 0.5, 0]], "relaxed_in": "r²SCAN", "starting_structure": "a calculated one from the Open Quantum Materials Database"}, "ground_state": {"method": "r²SCAN", "program": "our DFT code", "energy_above_hull_meV_per_atom": 61, "magnetic_order": "none"}, "notes_on_the_results": {"notes": ["Within 1.5 eV of the Fermi level the density of states, per eV and atom and averaged over about 0.1 eV, is highest (0.43) at the lower end of that range. Within 1.5 eV of the Fermi level it is lowest (0.24) at +0.10 eV."]}, "run_times": {"this_property": ["Our DFT code, r²SCAN single point with density of states (8 atoms, 384 k-points, 2,475-point k-mesh for the density of states): 14 s on 16 vCPUs (AMD EPYC)."]}}